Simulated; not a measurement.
{"formula": "SrPdSn", "space_group": "P-62m", "property": "orbital make-up of the electronic states", "method": {"name": "r²SCAN, with Löwdin's projections of the states", "program": "our DFT code", "known_error": "In our tests on 61 crystals, our DFT code and VASP agreed within 0.05 eV on a centre and 1 point on a share nine times in ten, but another choice of orbitals often changes a share by 10 to 60% of itself, and typically moves a centre by 0.1 eV, or by 0.3 for an early metal's d and 0.7 for a metal's p."}, "notes": ["Our DFT code projects the states on free atoms' orbitals, made orthogonal by Löwdin's method, and our own script averages over energy, so counts and shares are approximate.", "A shell's centre is the mean energy of the middle 80% of its filled states, over all its element's atoms, and its marks are the means around their 10% and 90% points. Its count includes its share of the bonds, so a formally empty shell has one too.", "Energies are from the Fermi level, and states are counted down to −12 eV, or −17 for Sn 5s and Sn 5p. A shell may have gaps between its marks, so its centre is a mean and needn't be a level. Weight in a distant band can pull a mark far out, and the centre too.", "Densities of states are of both spins, and are converged to about 5%, except beside narrow peaks and in dips. Those at the Fermi level are averaged over about 0.1 eV, so beside a steep edge they take in its tail.", "The rest of the states lies in shells that aren't named, such as most elements' outer s, or in no orbital, as between the atoms. Most metals' empty p shells aren't projected on, so their neighbours' counts and shares take in part of that weight.", "The empty d shell of Sr is projected on for the shares, and not for the counts.", "The d shell of Sr is wide enough to take in part of the neighbours' states, so its weight at the Fermi level can be too high.", "These states are calculated without spin–orbit coupling, which would split Sn 5p."], "values": {"filled_shells": {"Pd 4d": {"electrons_per_atom": 9.5, "centre_eV": -3.01, "lower_mark_eV": -3.8, "upper_mark_eV": -2.1}, "Sn 5s": {"electrons_per_atom": 1.6, "centre_eV": -7.25, "lower_mark_eV": -9.2, "upper_mark_eV": -2.5}, "Sn 5p": {"electrons_per_atom": 3.1, "centre_eV": -2.41, "lower_mark_eV": -4.8, "upper_mark_eV": -0.5}}, "states_at_the_fermi_level_per_eV_per_atom": 0.44, "mean_states_per_eV_per_atom_in_ranges_from_the_fermi_level": {"−1.5 to 0 eV": 0.46, "−0.3 to 0 eV": 0.35, "0 to 0.3 eV": 0.49, "0 to 1.5 eV": 0.44}, "shares_at_the_fermi_level_percent": {"Sn 5p": 41, "Sr 4d": 31, "Pd 4d": 14, "Sn 5s": 3, "the rest": 11}, "states_at_the_fermi_level_per_eV_per_atom_of_its_element": {"Sr 4d": 0.42, "Pd 4d": 0.19, "Sn 5s": 0.036, "Sn 5p": 0.54}}, "structure": {"cell": {"a": 7.631, "c": 4.374}, "sites": [["Sr", "3f", 0.4143, 0, 0], ["Pd", "1a", 0, 0, 0], ["Pd", "2d", "1/3", "2/3", 0.5], ["Sn", "3g", 0.7568, 0, 0.5]], "relaxed_in": "r²SCAN", "starting_structure": "a calculated one from the Alexandria database"}, "ground_state": {"method": "r²SCAN", "program": "our DFT code", "energy_above_hull_meV_per_atom": 57, "magnetic_order": "none"}, "notes_on_the_results": {"notes": ["Within 1.5 eV of the Fermi level the density of states, per eV and atom and averaged over about 0.1 eV, is highest (0.62) at +0.30 eV. Within 1.5 eV of the Fermi level it is lowest (0.25) at −0.30 eV.", "The remaining notes are on the crystal's structure and ground state.", "The crystal lies 57 meV per atom above another structure of this formula, one from Alexandria in space group P2_1/c."]}, "run_times": {"this_property": ["Our DFT code, r²SCAN single point with density of states, 2 runs (9 atoms, 288 k-points, 1,500-point k-mesh for the density of states): 15 to 40 s each on 16 vCPUs.", "Of these, the runs added for the analysis of the shells (methods run: r²SCAN) used 11 vCPU-minutes.", "Of these, the runs added for the analysis of the Fermi level (methods run: r²SCAN) used 4.0 vCPU-minutes.", "A calculation may also rest on runs that weren't added for it."]}}